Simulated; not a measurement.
{"formula": "HfZr3", "space_group": "P6_3/mmc", "property": "optical response and colour of a metal", "method": {"name": "r²SCAN", "program": "dft", "known_error": "In our tests on 21 metals, its reflectance near 633 nm missed the measured one by 4 percentage points in the median, but by 19 to 28 in copper, TiN and AuAl₂, and in an earlier test by 38 in VN."}, "notes": ["The spectrum is that of independent particles, without local fields or spin–orbit coupling. The free electrons' damping isn't calculated, but taken as 0.1 eV. The transitions between bands are smeared by 0.1 eV, and their lifetimes, which would smooth peaks and dips, are left out.", "A reflectance is a flat surface's at normal incidence, and the colour is that of its mirror reflection in daylight. They and ε are means over polarisations. The film is free-standing and has that mean ε, and the sunlight is AM1.5G. The sphere is far smaller than the wavelength, and a value for a range is a mean over photon energy. The dip is the lowest clear local minimum from 390 to 750 nm, and its place is only rough.", "The lowest plasmon is taken as the first energy at which ε₁ rises through zero with an ε₂ under 2, or under 5 if that zero is sharp. The strongest peak of energy loss can lie far higher."], "values": {"unscreened_plasma_energy_of_free_electrons_eV": 3.97, "least_unscreened_plasma_energy_over_polarisations_eV": 3.85, "polarisation_of_plasmon_and_onset": "none, as they are those of the mean ε", "lowest_plasmon_eV": 7.89, "interband_onset_eV": null, "reflectance_percent": {"450 nm": 60, "550 nm": 63, "633 nm": 61, "650 nm": 60}, "permittivity_at_633_nm": {"ε1": -2.4, "ε2": 30}, "dip_in_reflectance": {"wavelength_nm": 740, "reflectance_percent": 58}, "interband_ε2": {"0.5 eV": 29, "0.75 eV": 54, "1 eV": 42, "1.25 eV": 37, "1.5 eV": 35, "2 eV": 29, "3 eV": 17, "5 eV": 8.2}, "plasmonic_quality_−ε1/ε2_at_633_nm": 0.08, "colour_CIELAB": {"L*": 83, "a*": -2, "b*": 2, "C*": 3}, "sunlight_absorbed_by_an_opaque_piece_percent": 38, "daylight_through_a_10_nm_film_percent": 15, "width_of_hyperbolic_range_eV": 0.0, "absorption_of_a_small_sphere_in_water_um2_per_um3": {"400 to 700 nm": 11, "700 to 1350 nm": 3.8}, "mean_interband_ε2_from_800_to_2500_nm": 41}, "structure": {"cell": {"a": 6.471, "c": 5.125}, "sites": [["Hf", "2c", "1/3", "2/3", 0.25], ["Zr", "6h", 0.8327, 0.6654, 0.25]], "relaxed_in": "r²SCAN", "starting_structure": "a calculated one from the Materials Project"}, "ground_state": {"method": "r²SCAN", "program": "dft", "energy_above_hull_meV_per_atom": 34, "magnetic_order": "none"}, "notes_on_the_results": {"notes": ["The free electrons' plasma energy is 3.97 eV (3.8 across c and 4.2 along c). The mean ε₁ first rises through zero at 0.53 eV, but with an ε₂ of 41 that is too damped to count as a plasmon. The lowest zero that is sharp, or has little loss, is the plasmon at 7.89 eV. By axis, the lowest plasmons are: 7.74 eV (a zero at 0.59 eV is too damped) across c and none under 8 eV (a zero at 0.42 eV is too damped) along c.", "Up to 8 eV, the mean ε₂ of the transitions between bands has a local peak of 57 at 0.8 eV. It is already over 1 at 0.3 eV, the lowest energy that is looked at, so no onset is given. A clear window, in which it stays under 1 just above the plasmon, is looked for only where the plasmon lies under 5 eV.", "At 633 nm, by axis, ε is 6.2 + 26i across c and −20 + 40i along c. Depending on the polarisation, it reflects 54% across c and 73% along c, a contrast of 19 points.", "The absorption of a small sphere of it in water has no strong, clear peak between 0.5 and 5 eV, but rises to 64 μm² per μm³ by 5 eV. The sphere's plasmon needs ε₁ near −3.5 and a small ε₂.", "From 1.73 eV to 2.31 eV, ε₁ is negative for one polarisation and positive for another, and that is the widest of several such stretches. But to count as hyperbolic it has to be larger in size than ε₂ in both, and no such range is 0.05 eV wide. Within that stretch it comes nearest at 2.04 eV, where ε is 6.7 + 26i across c and −22 + 32i along c."]}, "run_times": {"this_property": ["r²SCAN single point with independent-particle optics (8 atoms, 441 k-points, 93 empty bands, k·p interpolation between the k-points): 14 min on 4 vCPUs (AMD EPYC)."]}}